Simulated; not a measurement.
{"material": "Ag(111) on ZrSi₂(001) (C49 structure)", "family": "metal films on silicides and a germanide", "design": {"metal": "Ag(111)", "substrate": "ZrSi2(001)"}, "interface": "Ag(111) on ZrSi₂(001) (C49 structure)", "metal_structure": "fcc", "model": "A clean film on a clean face, at 0 K. It is strained to a common cell with at least six of its atoms to a layer, and never to a smaller one or a multiple of that, even where the two lattices match, so it usually meets the face at many different sites. The work of adhesion is the work to part them, or twice the metal's surface energy if that is less. The contact angle follows from it by the Young–Dupré equation.", "method": "r²SCAN+rVV10 with PAW at 450 eV, in the DFT code. The learned potential PET-MAD searched for the face's reconstruction and the film's placing, and DFT relaxed the lowest that it found, with the ceramic's lower half held and the film's outer layers rigid. There is no dipole correction. Each material's crystal and surface energy, and an insulator's band edges, were calculated once beforehand, and aren't among this design's timed runs.", "check_against_measurements": {"summary": "No measurement of wetting was found for these crystals, so the values are unchecked. On insulating oxides and halides, the same method's changes were 0.73 J/m² off, against 0.84 for predicting none.", "properties": {}}, "work_of_adhesion_J_per_m2": 2.01, "work_to_part_J_per_m2": 2.01, "work_to_part_before_sides_relax_J_per_m2": 2.16, "work_to_part_by_PET_MAD_J_per_m2": 1.69, "given_back_as_sides_relax_J_per_m2": {"film": 0.13, "ceramic": 0.03}, "contact_angle_degrees": 52, "metal_surface_energy_J_per_m2": 1.24, "ceramic_surface_energy_mean_of_both_faces_J_per_m2": 1.75, "first_layer_above_highest_ceramic_atom_angstrom": 2.02, "first_layer_to_nearest_ceramic_atom": {"Ag–Zr": {"least_angstrom": 2.88, "mean_angstrom": 3.28, "film_atoms": 15, "film_atoms_near_the_least": 10, "near_means_within_angstrom": 0.35}, "Ag–Si": {"least_angstrom": 2.52, "mean_angstrom": 2.65, "film_atoms": 15, "film_atoms_near_the_least": 14, "near_means_within_angstrom": 0.35}}, "in_the_top_angstrom_of_a_cell_of_the_bare_face": "2 Si and 1 Zr", "area_angstrom2": 109.1, "film_principal_strains": [0.0361, -0.0237], "angle_as_laid_between_film_shortest_in_plane_bond_and_face_shortest_repeat_degrees": 0.0, "k_mesh": [4, 2, 1], "crystals": ["ZrSi₂ is indexed in Cmcm, with a = 3.685 Å, b = 14.809 Å, c = 3.661 Å, as DFT relaxed it. It started from the Crystallography Open Database's entry 1532424, which PET-MAD relaxed first."], "structure_relaxed_by_PET_MAD": {"cell_angstrom": [[-6.74, 3.576, 0.0], [-3.559, -14.302, 0.0], [0.0, 0.0, 29.693]], "elements": ["Zr", "Zr", "Zr", "Zr", "Si", "Si", "Si", "Si", "Si", "Si", "Si", "Si", "Zr", "Zr", "Zr", "Zr", "Si", "Si", "Si", "Si", "Si", "Si", "Si", "Si", "Zr", "Zr", "Zr", "Zr", "Si", "Si", "Si", "Si", "Si", "Si", "Si", "Si", "Zr", "Zr", "Zr", "Zr", "Si", "Si", "Si", "Si", "Si", "Si", "Si", "Si", "Zr", "Zr", "Zr", "Zr", "Si", "Si", "Si", "Si", "Si", "Si", "Si", "Si", "Zr", "Zr", "Zr", "Zr", "Si", "Si", "Si", "Si", "Si", "Si", "Si", "Si", "Ag", "Ag", "Ag", "Ag", "Ag", "Ag", "Ag", "Ag", "Ag", "Ag", "Ag", "Ag", "Ag", "Ag", "Ag", "Ag", "Ag", "Ag", "Ag", "Ag", "Ag", "Ag", "Ag", "Ag", "Ag", "Ag", "Ag", "Ag", "Ag", "Ag", "Ag", "Ag", "Ag", "Ag", "Ag", "Ag", "Ag", "Ag", "Ag", "Ag", "Ag", "Ag", "Ag", "Ag", "Ag", "Ag", "Ag", "Ag", "Ag", "Ag", "Ag", "Ag", "Ag", "Ag", "Ag", "Ag", "Ag", "Ag", "Ag", "Ag"], "positions_angstrom": [[-4.159, -10.356, 5.695], [-3.269, -6.781, 5.695], [-2.379, -3.205, 5.695], [-1.49, 0.37, 5.695], [-9.337, -9.068, 5.5], [-8.448, -5.492, 5.5], [-7.558, -1.917, 5.5], [-6.668, 1.659, 5.5], [-5.762, -8.059, 5.736], [-4.872, -4.483, 5.736], [-3.983, -0.908, 5.736], [-6.652, -11.634, 5.736], [-7.942, -7.516, 7.399], [-7.052, -3.941, 7.399], [-6.163, -0.365, 7.399], [-8.832, -11.092, 7.399], [-2.962, -8.755, 7.464], [-2.073, -5.18, 7.464], [-1.183, -1.604, 7.464], [-3.852, -12.33, 7.464], [-6.266, -9.832, 7.385], [-5.376, -6.256, 7.385], [-4.486, -2.681, 7.385], [-3.597, 0.895, 7.385], [-4.187, -10.349, 9.293], [-3.298, -6.773, 9.293], [-2.408, -3.198, 9.293], [-1.518, 0.378, 9.293], [-9.107, -9.125, 9.293], [-8.217, -5.549, 9.293], [-7.328, -1.974, 9.293], [-6.438, 1.602, 9.293], [-5.813, -8.046, 9.293], [-4.923, -4.47, 9.293], [-4.033, -0.895, 9.293], [-6.702, -11.622, 9.293], [-7.884, -7.532, 11.118], [-7.0, -3.956, 11.118], [-6.119, -0.376, 11.105], [-8.78, -11.096, 11.104], [-3.0, -8.754, 11.144], [-2.123, -5.168, 11.134], [-1.24, -1.584, 11.128], [-3.9, -12.317, 11.136], [-6.247, -9.841, 11.101], [-5.356, -6.26, 11.098], [-4.475, -2.676, 11.094], [-3.589, 0.896, 11.093], [-4.166, -10.367, 13.029], [-3.264, -6.786, 13.014], [-2.4, -3.186, 13.001], [-1.524, 0.382, 13.005], [-9.141, -9.117, 12.944], [-8.242, -5.555, 12.96], [-7.368, -1.96, 12.942], [-6.456, 1.624, 12.91], [-5.8, -8.063, 13.023], [-4.917, -4.466, 13.009], [-4.06, -0.877, 12.996], [-6.722, -11.627, 13.014], [-7.9, -7.552, 14.706], [-7.015, -3.944, 14.691], [-6.202, -0.328, 14.692], [-8.854, -11.08, 14.707], [-2.728, -8.826, 14.987], [-1.924, -5.224, 14.933], [-1.044, -1.616, 14.855], [-3.694, -12.377, 14.934], [-6.31, -9.855, 14.73], [-5.376, -6.253, 14.694], [-4.574, -2.619, 14.712], [-3.722, 0.913, 14.743], [-12.949, -13.549, 16.493], [-15.707, -14.039, 17.121], [-12.199, -10.456, 16.475], [-14.872, -11.28, 17.099], [-11.015, -15.618, 17.202], [-11.685, -7.505, 16.795], [-14.277, -8.46, 17.132], [-10.276, -12.666, 17.144], [-11.07, -4.683, 16.937], [-13.699, -5.516, 17.126], [-9.64, -9.657, 17.235], [-10.286, -1.951, 16.952], [-13.031, -2.564, 17.064], [-9.031, -6.803, 17.271], [-8.322, -4.058, 17.262], [-11.413, -13.903, 19.448], [-14.107, -14.608, 19.395], [-10.694, -11.052, 19.458], [-13.353, -11.802, 19.368], [-16.113, -12.467, 19.495], [-10.018, -8.157, 19.546], [-12.663, -8.962, 19.368], [-15.406, -9.654, 19.487], [-9.333, -5.279, 19.577], [-12.007, -6.063, 19.4], [-14.714, -6.797, 19.481], [-8.6, -2.432, 19.535], [-11.318, -3.16, 19.418], [-14.024, -3.893, 19.462], [-13.299, -1.012, 19.472], [-9.815, -14.447, 21.84], [-12.536, -15.162, 21.84], [-9.104, -11.587, 21.84], [-11.825, -12.302, 21.84], [-14.546, -13.017, 21.84], [-8.392, -8.726, 21.84], [-11.113, -9.442, 21.84], [-13.834, -10.157, 21.84], [-7.68, -5.866, 21.84], [-10.401, -6.581, 21.84], [-13.123, -7.296, 21.84], [-6.968, -3.006, 21.84], [-9.69, -3.721, 21.84], [-12.411, -4.436, 21.84], [-11.699, -1.575, 21.84], [-12.969, -13.494, 24.193], [-15.69, -14.209, 24.193], [-12.257, -10.634, 24.193], [-14.979, -11.349, 24.193], [-10.96, -15.639, 24.193], [-11.546, -7.773, 24.193], [-14.267, -8.488, 24.193], [-10.248, -12.779, 24.193], [-10.834, -4.913, 24.193], [-13.555, -5.628, 24.193], [-9.536, -9.918, 24.193], [-10.122, -2.052, 24.193], [-12.844, -2.767, 24.193], [-8.824, -7.058, 24.193], [-8.113, -4.198, 24.193]]}, "structure_relaxed_by_DFT": {"cell_angstrom": [[-6.74, 3.576, 0.0], [-3.559, -14.302, 0.0], [0.0, 0.0, 29.693]], "elements": ["Zr", "Zr", "Zr", "Zr", "Si", "Si", "Si", "Si", "Si", "Si", "Si", "Si", "Zr", "Zr", "Zr", "Zr", "Si", "Si", "Si", "Si", "Si", "Si", "Si", "Si", "Zr", "Zr", "Zr", "Zr", "Si", "Si", "Si", "Si", "Si", "Si", "Si", "Si", "Zr", "Zr", "Zr", "Zr", "Si", "Si", "Si", "Si", "Si", "Si", "Si", "Si", "Zr", "Zr", "Zr", "Zr", "Si", "Si", "Si", "Si", "Si", "Si", "Si", "Si", "Zr", "Zr", "Zr", "Zr", "Si", "Si", "Si", "Si", "Si", "Si", "Si", "Si", "Ag", "Ag", "Ag", "Ag", "Ag", "Ag", "Ag", "Ag", "Ag", "Ag", "Ag", "Ag", "Ag", "Ag", "Ag", "Ag", "Ag", "Ag", "Ag", "Ag", "Ag", "Ag", "Ag", "Ag", "Ag", "Ag", "Ag", "Ag", "Ag", "Ag", "Ag", "Ag", "Ag", "Ag", "Ag", "Ag", "Ag", "Ag", "Ag", "Ag", "Ag", "Ag", "Ag", "Ag", "Ag", "Ag", "Ag", "Ag", "Ag", "Ag", "Ag", "Ag", "Ag", "Ag", "Ag", "Ag", "Ag", "Ag", "Ag", "Ag"], "positions_angstrom": [[-4.159, -10.356, 5.695], [-3.269, -6.781, 5.695], [-2.379, -3.205, 5.695], [-1.49, 0.37, 5.695], [-9.337, -9.068, 5.5], [-8.448, -5.492, 5.5], [-7.558, -1.917, 5.5], [-6.668, 1.659, 5.5], [-5.762, -8.059, 5.736], [-4.872, -4.483, 5.736], [-3.983, -0.908, 5.736], [-6.652, -11.634, 5.736], [-7.942, -7.516, 7.399], [-7.052, -3.941, 7.399], [-6.163, -0.365, 7.399], [-8.832, -11.092, 7.399], [-2.962, -8.755, 7.464], [-2.073, -5.18, 7.464], [-1.183, -1.604, 7.464], [-3.852, -12.33, 7.464], [-6.266, -9.832, 7.385], [-5.376, -6.256, 7.385], [-4.486, -2.681, 7.385], [-3.597, 0.895, 7.385], [-4.187, -10.349, 9.293], [-3.298, -6.773, 9.293], [-2.408, -3.198, 9.293], [-1.518, 0.378, 9.293], [-9.107, -9.125, 9.293], [-8.217, -5.549, 9.293], [-7.328, -1.974, 9.293], [-6.438, 1.602, 9.293], [-5.813, -8.046, 9.293], [-4.923, -4.47, 9.293], [-4.033, -0.895, 9.293], [-6.702, -11.622, 9.293], [-7.89, -7.531, 11.134], [-7.006, -3.954, 11.133], [-6.121, -0.371, 11.118], [-8.787, -11.103, 11.118], [-2.978, -8.754, 11.146], [-2.1, -5.172, 11.129], [-1.223, -1.592, 11.115], [-3.878, -12.323, 11.133], [-6.25, -9.841, 11.119], [-5.357, -6.258, 11.12], [-4.48, -2.674, 11.105], [-3.593, 0.895, 11.104], [-4.145, -10.375, 13.044], [-3.247, -6.783, 13.04], [-2.381, -3.19, 12.992], [-1.501, 0.366, 12.991], [-9.145, -9.129, 12.945], [-8.242, -5.55, 12.97], [-7.359, -1.952, 12.941], [-6.494, 1.626, 12.924], [-5.789, -8.064, 13.018], [-4.902, -4.462, 13.004], [-4.033, -0.888, 12.993], [-6.7, -11.634, 13.004], [-7.906, -7.56, 14.679], [-7.005, -3.928, 14.674], [-6.169, -0.334, 14.667], [-8.841, -11.105, 14.682], [-2.752, -8.813, 14.979], [-1.929, -5.18, 14.894], [-1.085, -1.624, 14.865], [-3.727, -12.407, 14.898], [-6.32, -9.854, 14.687], [-5.41, -6.237, 14.652], [-4.544, -2.627, 14.692], [-3.69, 0.91, 14.707], [-12.976, -13.5, 16.58], [-15.715, -14.064, 17.091], [-12.214, -10.453, 16.491], [-14.884, -11.272, 17.096], [-11.011, -15.641, 17.126], [-11.675, -7.5, 16.747], [-14.261, -8.434, 17.111], [-10.234, -12.685, 17.077], [-11.035, -4.7, 17.01], [-13.684, -5.498, 17.068], [-9.617, -9.644, 17.159], [-10.282, -1.952, 16.907], [-13.01, -2.59, 17.021], [-9.008, -6.797, 17.246], [-8.296, -4.085, 17.243], [-11.416, -13.913, 19.339], [-14.101, -14.615, 19.332], [-10.701, -11.054, 19.347], [-13.351, -11.815, 19.321], [-16.125, -12.465, 19.418], [-10.024, -8.157, 19.457], [-12.654, -8.982, 19.304], [-15.416, -9.651, 19.42], [-9.353, -5.282, 19.512], [-12.017, -6.093, 19.344], [-14.73, -6.804, 19.398], [-8.609, -2.438, 19.45], [-11.317, -3.155, 19.372], [-14.023, -3.907, 19.39], [-13.301, -1.02, 19.404], [-9.806, -14.452, 21.726], [-12.527, -15.168, 21.726], [-9.094, -11.592, 21.726], [-11.815, -12.307, 21.726], [-14.536, -13.022, 21.726], [-8.382, -8.732, 21.726], [-11.104, -9.447, 21.726], [-13.825, -10.162, 21.726], [-7.67, -5.871, 21.726], [-10.392, -6.586, 21.726], [-13.113, -7.302, 21.726], [-6.959, -3.011, 21.726], [-9.68, -3.726, 21.726], [-12.401, -4.441, 21.726], [-11.69, -1.581, 21.726], [-12.96, -13.499, 24.079], [-15.681, -14.214, 24.079], [-12.248, -10.639, 24.079], [-14.969, -11.354, 24.079], [-10.95, -15.644, 24.079], [-11.536, -7.778, 24.079], [-14.257, -8.493, 24.079], [-10.238, -12.784, 24.079], [-10.824, -4.918, 24.079], [-13.546, -5.633, 24.079], [-9.526, -9.924, 24.079], [-10.113, -2.057, 24.079], [-12.834, -2.772, 24.079], [-8.815, -7.063, 24.079], [-8.103, -4.203, 24.079]]}, "run_times": ["search of a film's placings with PET-MAD (132 atoms): 109 s on 16 vCPUs (AMD EPYC).", "r²SCAN+rVV10 relaxation of a slab, 5 runs (60 to 132 atoms): 66 to 362 s each on 16 vCPUs (AMD EPYC)."]}